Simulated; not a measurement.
{"formula": "LiY2AgS4", "space_group": "P2/m", "property": "band gap", "method": {"name": "HSE06, without phonons or spin–orbit coupling, but for the values that name the coupling", "program": "dft", "known_error": "In our tests on 80 compounds of Cu or Ag, HSE06 missed the measured gap by 0.35 eV on average, and was usually too narrow."}, "notes": ["HSE06's band edges were sought on its k-mesh, at points where the ground state's bands lie at or near their edges, and where its own levels pointed to a narrower gap. So a place that symmetry doesn't fix is usually taken from those bands, and is only rough.", "Coordinates of k are in the reciprocal axes of the conventional cell."], "values": {"band_gap_eV": 2.67, "gap_type": "indirect", "valence_top_at": "zone-boundary point k = (0, 0, 0.5)", "conduction_bottom_at": "Γ", "least_direct_gap_eV": 3.09, "least_direct_gap_at": "near k = (0.07, 0, −0.27)", "band_gap_with_spin_orbit_eV": 2.66}, "structure": {"cell": {"a": 6.616, "b": 3.959, "c": 6.854, "beta": 110.28}, "sites": [["Li", "1a", 0, 0, 0], ["Ag", "1f", 0, 0.5, 0.5], ["Y", "1e", 0.5, 0.5, 0], ["Y", "1g", 0.5, 0, 0.5], ["S", "2m", 0.2562, 0, 0.7552], ["S", "2n", 0.2559, 0.5, 0.2483]], "relaxed_in": "r²SCAN", "starting_structure": "a calculated one from the Alexandria database"}, "ground_state": {"method": "r²SCAN", "program": "dft", "energy_above_hull_meV_per_atom": 20, "band_gap_eV": 2.02, "magnetic_order": "none"}, "notes_on_the_results": {"notes": ["The gap with spin–orbit coupling is HSE06's, less the 0.01 eV that the coupling takes from the gap in r²SCAN on this structure."]}, "run_times": {"this_property": ["HSE06 single point with band energies (8 atoms, 54 k-points, bands at 9 k-points): 11 s on 16 vCPUs (Intel Xeon).", "r²SCAN+SOC single point with band energies (8 atoms, 54 k-points, with a search for the band edges over many further k-points): 8 s on 16 vCPUs (Intel Xeon).", "Together these used 5.1 vCPU-minutes.", "Of these, the runs added for a study of the band edges with spin–orbit coupling (methods run: r²SCAN+SOC) used 2.1 vCPU-minutes.", "A calculation may also rest on runs that weren't added for it."]}}